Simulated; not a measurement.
{"formula": "MnB2S4O16", "space_group": "P2_1/c", "property": "orbital make-up of the electronic states", "method": {"name": "r²SCAN+U (U = 1.7 eV on Mn), with Löwdin's projections of the states", "program": "our DFT code", "known_error": "In our tests on eleven compounds of Cr to Ni, VASP's U, which acts on other orbitals than our DFT code's, gave the d states 1 to 9 points more of the valence edge, in one made the lowest empty state another band's, and moved the d states' centre up by up to 0.4 eV and the anion's p down by up to 0.6 in the five where those were compared, while another choice of orbitals often changes a share by 10 to 60% of itself."}, "notes": ["Our DFT code projects the states on free atoms' orbitals, made orthogonal by Löwdin's method, and our own script averages over energy, so counts and shares are approximate.", "A shell's centre is the mean energy of the middle 80% of its filled states, over all its element's atoms, and its marks are the means around their 10% and 90% points. Its count includes its share of the bonds, so a formally empty shell has one too.", "Energies are from the valence-band top, and states are counted down to −12 eV. A shell may have gaps between its marks, so its centre is a mean and needn't be a level. Weight in a distant band can pull a mark far out, and the centre too.", "The U lowers the filled states of the shell that it acts on and raises the empty ones, so these figures depend on its size.", "The shares of the highest filled and the lowest empty state are means over any states that are degenerate with them. Those within 0.3 eV can differ, since a flatter band nearby can outweigh that state.", "The rest of the states lies in shells that aren't named, such as most elements' outer s, or in no orbital, as between the atoms. Most metals' empty p shells aren't projected on, so their neighbours' counts and shares take in part of that weight.", "The remaining notes are on the crystal's structure and ground state.", "In our tests on oxides of divalent Mn or Ni, the gap in r²SCAN with a U was mostly too narrow, by up to 1.8 eV.", "r²SCAN+U can choose the wrong magnetic order, or give one to a crystal that really has none."], "caution": "Some of these results are doubtful; see the notes after them.", "structure": {"cell": {"a": 8.148, "b": 7.937, "c": 9.979, "beta": 119.12}, "sites": [["Mn", "2a", 0, 0, 0], ["B", "4e", 0.2792, 0.025, 0.6395], ["S", "4e", 0.0415, 0.5866, 0.8552], ["S", "4e", 0.4384, 0.1696, 0.1509], ["O", "4e", 0.0411, 0.744, 0.9264], ["O", "4e", 0.0671, 0.5965, 0.723], ["O", "4e", 0.1395, 0.512, 0.1907], ["O", "4e", 0.1935, 0.0311, 0.4698], ["O", "4e", 0.2928, 0.042, 0.0824], ["O", "4e", 0.3589, 0.1869, 0.7051], ["O", "4e", 0.4144, 0.6103, 0.1889], ["O", "4e", 0.4798, 0.7262, 0.4381]], "relaxed_in": "r²SCAN+U (U = 1.7 eV on Mn)", "starting_structure": "a calculated one from the Open Quantum Materials Database"}, "values": {"filled_shells": {"Mn 3d": {"electrons_per_atom": 5.1, "centre_eV": -1.69, "lower_mark_eV": -4.7, "upper_mark_eV": -0.3}, "B 2p": {"electrons_per_atom": 1.1, "centre_eV": -8.41, "lower_mark_eV": -11.4, "upper_mark_eV": -4.2}, "S 3p": {"electrons_per_atom": 1.3, "centre_eV": -7.22, "lower_mark_eV": -9.8, "upper_mark_eV": -3.6}, "O 2p": {"electrons_per_atom": 4.8, "centre_eV": -3.88, "lower_mark_eV": -8.5, "upper_mark_eV": -1.3}}, "shares_within_0.3_eV_of_the_valence_band_top_percent": {"Mn 3d": 55, "O 2p": 39, "S 3p": 1, "the rest": 5}, "shares_within_0.3_eV_of_the_conduction_band_bottom_percent": {"Mn 3d": 92, "S 3p": 2, "O 2p": 2, "the rest": 4}, "shares_of_the_highest_filled_state_percent": {"Mn 3d": 54, "O 2p": 40, "S 3p": 1, "the rest": 5}, "shares_of_the_lowest_empty_state_percent": {"Mn 3d": 90, "S 3p": 2, "O 2p": 2, "the rest": 5}}, "ground_state": {"method": "r²SCAN+U", "program": "our DFT code", "energy_above_hull_meV_per_atom": 0, "magnetic_order": "antiferromagnetic"}, "notes_on_the_results": {"notes": ["What a shell has below the lowest energy that is counted, as in the 2s bands of N, O and F, is left out, so its count can be short. That limit may run through a band here, so the marks and centres of B 2p may depend on it."]}, "run_times": {"this_property": ["Our DFT code, r²SCAN+U single point with density of states (46 atoms, 48 k-points, 392-point k-mesh for the density of states, spin-polarised): 6.7 min on 16 vCPUs (AMD EPYC)."]}}